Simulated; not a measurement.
{"formula": "Ti2TaAl3", "space_group": "Cmmm", "property": "orbital make-up of the electronic states", "method": {"name": "r²SCAN, with Löwdin's projections of the states", "program": "our DFT code", "known_error": "In our tests on 61 crystals, our DFT code and VASP agreed within 0.05 eV on a centre and 1 point on a share nine times in ten, but another choice of orbitals often changes a share by 10 to 60% of itself, and typically moves a centre by 0.1 eV, or by 0.3 for an early metal's d and 0.7 for a metal's p."}, "notes": ["Our DFT code projects the states on free atoms' orbitals, made orthogonal by Löwdin's method, and our own script averages over energy, so counts and shares are approximate.", "A shell's centre is the mean energy of the middle 80% of its filled states, over all its element's atoms, and its marks are the means around their 10% and 90% points. Its count includes its share of the bonds, so a formally empty shell has one too.", "Energies are from the Fermi level, and states are counted down to −17 eV. A shell may have gaps between its marks, so its centre is a mean and needn't be a level. Weight in a distant band can pull a mark far out, and the centre too.", "Densities of states are of both spins, and are converged to about 5%, except beside narrow peaks and in dips. Those at the Fermi level are averaged over about 0.1 eV, so beside a steep edge they take in its tail.", "The rest of the states lies in shells that aren't named, such as most elements' outer s, or in no orbital, as between the atoms. Most metals' empty p shells aren't projected on, so their neighbours' counts and shares take in part of that weight.", "These states are calculated without spin–orbit coupling, which would split Ta 5d."], "values": {"filled_shells": {"Ti 3d": {"electrons_per_atom": 3.0, "centre_eV": -1.5, "lower_mark_eV": -4.1, "upper_mark_eV": -0.2}, "Ta 5d": {"electrons_per_atom": 4.2, "centre_eV": -2.11, "lower_mark_eV": -4.9, "upper_mark_eV": -0.6}, "Al 3p": {"electrons_per_atom": 2.4, "centre_eV": -3.24, "lower_mark_eV": -6.9, "upper_mark_eV": -0.9}}, "states_at_the_fermi_level_per_eV_per_atom": 0.59, "mean_states_per_eV_per_atom_in_ranges_from_the_fermi_level": {"−1.5 to 0 eV": 0.72, "−0.3 to 0 eV": 0.66, "0 to 0.3 eV": 0.6, "0 to 1.5 eV": 0.64}, "shares_at_the_fermi_level_percent": {"Ti 3d": 60, "Ta 5d": 18, "Al 3p": 13, "the rest": 9}, "states_at_the_fermi_level_per_eV_per_atom_of_its_element": {"Ti 3d": 1.06, "Ta 5d": 0.63, "Al 3p": 0.16}}, "structure": {"cell": {"a": 3.987, "b": 11.914, "c": 4.082}, "sites": [["Ti", "4i", 0, 0.3341, 0], ["Ta", "2a", 0, 0, 0], ["Al", "2c", 0.5, 0, 0.5], ["Al", "4j", 0, 0.1676, 0.5]], "relaxed_in": "r²SCAN", "starting_structure": "a calculated one from the Alexandria database"}, "ground_state": {"method": "r²SCAN", "program": "our DFT code", "energy_above_hull_meV_per_atom": 19, "magnetic_order": "none"}, "notes_on_the_results": {"notes": ["Within 1.5 eV of the Fermi level the density of states, per eV and atom and averaged over about 0.1 eV, is highest (0.95) at the upper end of that range. Within 1.5 eV of the Fermi level it is lowest (0.48) at +0.50 eV."]}, "run_times": {"this_property": ["Our DFT code, r²SCAN single point with density of states (6 atoms, 9×9×9 k-mesh, 4,624-point k-mesh for the density of states): 14 s on 16 vCPUs (AMD EPYC)."]}}